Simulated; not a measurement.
{"formula": "La2Nb2O5S2", "space_group": "I4/mmm", "property": "Bader charges", "method": {"name": "r²SCAN, with Bader's analysis of the density", "program": "our DFT code", "known_error": "In our tests on over 100 crystals, our DFT code's and VASP's mean charges of an element differed by 0.01 e in the median, and by about 0.3 e at most, in perchlorates, where our DFT code's match a calculation with all the electrons."}, "notes": ["Sites are numbered by element in the order of the structure's list, and are given only where an element's atoms differ by 0.05 e or more.", "A Bader charge is not an oxidation state: in a salt it's usually smaller, and in an alloy it also counts how the atoms share the space.", "Our own script averages the atoms' charges, and gives any maximum of the density on a bond between two like atoms of a non-metal or metalloid to those atoms.", "Electrons between the atoms, as in an electride, count as an atom's unless the density has a maximum there.", "The remaining notes are on the crystal's structure and ground state.", "Without a U, r²SCAN can turn an insulating oxide or halide with moments into a metal.", "r²SCAN can give a metal moments that are too large, or that the real one lacks, and can choose the wrong order."], "caution": "The crystal's structure or ground state is in some doubt; see the notes after the results.", "values": {"mean_charges_e": {"La": 2.0, "Nb": 2.46, "O": -1.27, "S": -1.3}, "charges_of_unlike_sites_e": {"O1": -1.12, "O2": -1.3}, "mean_basin_volumes_Å3": {"La": 18.5, "Nb": 10.9, "O": 14.9, "S": 25.5}}, "structure": {"cell": {"a": 4.068, "c": 22.856}, "sites": [["La", "4e", 0, 0, 0.3351], ["Nb", "4e", 0, 0, 0.0826], ["O", "2a", 0, 0, 0], ["O", "8g", 0, 0.5, 0.0958], ["S", "4e", 0, 0, 0.2016]], "relaxed_in": "r²SCAN", "starting_structure": "a calculated one from the Alexandria database"}, "ground_state": {"method": "r²SCAN", "program": "our DFT code", "energy_above_hull_meV_per_atom": 93, "magnetic_order": "antiferromagnetic", "kind_of_order_is_decided_in_this_method": false}, "notes_on_the_results": {"notes": ["The basins leave out 2% of the cell, where the density is under 0.001 electrons per bohr³.", "The remaining notes are on the crystal's structure and ground state.", "The magnetic order is undecided, since the lowest states are too close to rank with confidence."]}, "run_times": {"this_property": ["Our DFT code, r²SCAN single point with Bader charges (22 atoms, 288 k-points, spin-polarised): 41 s on 16 vCPUs (AMD EPYC)."]}}